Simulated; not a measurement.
{"formula": "SrBiO2Cl", "space_group": "Cmcm", "property": "large polarons", "method": {"name": "r²SCAN, by Fröhlich's model and Feynman's solution of it, from the band masses, the Born charges and the vibrations at Γ", "program": "dft", "known_error": "In our tests on six simple semiconductors and halides, the electrons' coupling lay within 20% of the value that follows from measurements in five (listed by Devreese, arXiv:cond-mat/0004497) and was half of it in CuCl (whose measured phonon we took from memory), and holes, edges of d or f bands and compounds of Pb, Bi or Po weren't tested."}, "notes": ["Spin–orbit coupling is left out. Where an edge is made of the levels of Bi, other than s levels, it can change that carrier's mass severalfold, and the other values change with the mass.", "Masses are in electron masses, at the polar phonons' energy from each band edge, and α is the Fröhlich coupling. The model leaves out short-range forces, which can trap a carrier whatever its α.", "Here k is in the reciprocal vectors of the cell that is given.", "The remaining notes are on the crystal's structure and ground state.", "With spin–orbit coupling a gap in r²SCAN is usually too narrow, so it needn't be nearer the real one than the gap without."], "values": {"electron_frohlich_coupling": 3.53, "electron_polaron_binding_meV": 138, "electron_polaron_mass_m_e": 2.0, "hole_frohlich_coupling": 8.06, "hole_polaron_binding_meV": null, "hole_polaron_mass_m_e": null, "mean_longitudinal_polar_phonon_meV": 39}, "structure": {"cell": {"a": 5.734, "b": 12.461, "c": 5.612}, "sites": [["Sr", "4c", 0, 0.1096, 0.25], ["Bi", "4c", 0, 0.4182, 0.25], ["O", "8e", 0.267, 0, 0], ["Cl", "4c", 0, 0.7556, 0.25]], "relaxed_in": "r²SCAN", "starting_structure": "a calculated one from the Materials Project"}, "ground_state": {"method": "r²SCAN", "program": "dft", "energy_above_hull_meV_per_atom": 0, "magnetic_order": "none"}, "notes_on_the_results": {"notes": ["ε∞ is 3.88 and ε₀ is 13.9, and 1/ε∞ − 1/ε₀, as a mean over directions, is 0.185. The longitudinal polar modes that screen most lie between 15 and 63 meV. One mean stands for them only roughly.", "Electrons, at the zone-boundary point k = (0, 1, 0): the conductivity mass is 0.70, and α uses ⟨√m⟩² = 0.92. Summed over the polar modes, α is 3.53, and with a mean phonon of 37 meV the length √(ħ/2mω) is 10.5 Å. The polaron is bound by 138 meV, and its mass is 2.0. With the band's anisotropy, the coupling adds to the polaron's mass, to first order, as α = 4.55 would in a round band. By direction and band, the masses run from about 0.42 to 5.5 or more, so one mass stands for them only roughly. Another valley at a point near k = (0.36, 0.01, 0), 0.06 eV further from the gap, is left out.", "Holes, at the zone-boundary point k = (0.5, 0.5, 0): the conductivity mass is 2.6, and α uses ⟨√m⟩² = 5.0. Summed over the polar modes, α is 8.06, and with a mean phonon of 38 meV the length √(ħ/2mω) is 4.5 Å. The polaron is bound by 371 meV, and its mass is 370. With the band's anisotropy, the coupling adds to the polaron's mass, to first order, as α = 13.64 would in a round band. By direction and band, the masses run from about 1.0 to 130 or more, so one mass stands for them only roughly. The polaron's binding and mass count as no value, since so strongly coupled a carrier may well trap itself and hop, which a large polaron's model doesn't describe.", "Each band within 0.12 eV of an edge is calculated out to 0.4 Å⁻¹ from it, and interpolated smoothly between the calculated directions. The conductivity mass is from the carriers' mean squared speed in those bands, by Boltzmann's weights. Their kT is set to two fifths of the phonons' energy, so that a parabolic band's current would be carried at that energy.", "For the coupling and the range of masses, a band is taken as a parabola in each direction, which understates α and the polaron's mass where it flattens further out. Where it doesn't reach the phonons' energy, the parabola is fitted where it comes nearest to that, and is rough. In the coupling, a split-off band counts by its Boltzmann factor at 300 K, or is left out if it's over 0.04 eV away and flat in some direction. A polaron's mass is the conductivity mass times the factor that Feynman's whole solution gives for the ellipsoid that best fits its band.", "The remaining notes are on the crystal's structure and ground state.", "Without spin–orbit coupling, a wide gap in r²SCAN of an oxide of Bi is typically within about 10% of the measured edge of absorption."]}, "run_times": {"this_property": ["r²SCAN DFPT Γ-point phonons, permittivity and Born charges with their ground state (10 atoms, 48 k-points, further k-points of its own for the field's response): 24 s on 16 vCPUs (Intel Xeon).", "r²SCAN single point with band energies, 5 runs (10 atoms, 48 k-points): from 10 s (bands at 11 k-points) to 28 s (bands at 91 k-points) on 4 vCPUs (Intel Xeon), summing to 81 s.", "r²SCAN single point with band energies (10 atoms, 48 k-points, bands at 11 k-points): 15 s on 4 vCPUs (Intel Xeon).", "Together these used 13 vCPU-minutes."]}}